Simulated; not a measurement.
{"formula": "Ca3Al2Si3O12", "space_group": "Ia-3d", "property": "the elastic constants, and the bulk, shear and Young's moduli", "method": {"name": "small strains, starting from the crystal as relaxed in RPBE", "program": "our DFT code", "run_in": "RPBE", "as_run": ["Our DFT code strained the relaxed crystal, in RPBE."], "in_general": "The cell is strained slightly along each independent direction, its atoms are relaxed, and the elastic constants are read from the stresses, in the ground state's own method and magnetic order. The moduli are Hill's means for a dense polycrystal at 0 K. They say how a perfect crystal gives at first, and nothing of when it yields or breaks. Our DFT code, VASP or ABINIT gives the forces and stresses, and our own scripts fit the constants to them. Outside our DFT code they also relax the atoms, and they correct VASP's stress for its cutoff."}, "notes": ["Our DFT code strained the relaxed crystal, in RPBE."], "values": {"bulk_modulus_in_GPa": 141, "shear_modulus_in_GPa": 91, "Young's_modulus_in_GPa": 225}, "structure": {"cell": {"a": 12.077}, "sites": [["Ca", "24c", 0.125, 0, 0.25], ["Al", "16a", 0, 0, 0], ["Si", "24d", 0.375, 0, 0.25], ["O", "96h", 0.038, 0.044, 0.6516]], "relaxed_in": "RPBE", "starting_structure": "a measured one from the Crystallography Open Database"}, "notes_on_the_results": {"notes": ["Elastic constants in GPa (atoms relaxed under strains of about 1%): C₁₁ = 266, C₁₂ = 78.4, C₄₄ = 89.3.", "A polycrystal, by Hill's mean: bulk modulus 141 GPa, shear modulus 91.0 GPa, Young's modulus 225 GPa, Poisson's ratio 0.23."]}, "run_times": {"this_calculation": ["Our DFT code, RPBE relaxation in a fixed cell for the elastic constants, 3 runs (80 atoms, 3×3×3 k-mesh): from 18 s (3 steps) to 47 s (5 steps) on 16 vCPUs, summing to 1.8 min."]}}